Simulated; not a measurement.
{"material": "amorphous SiO₂/largely crystalline HfO₂ with an oxide layer of 50% Ho and 50% Tl", "family": "dipole layers between amorphous silica and largely crystalline hafnia", "design": {"dopant": "Ho", "codopant": "Tl", "share": 50}, "added_cations_1e14_per_cm2": {"Ho": 3.63, "Tl": 3.63}, "method": "Learned potentials made this structure. NEP89 quenched the two films, and PET-MAD relaxed them, and then, with every mass set to 25 u, melted the middle of the stack at 5000 K, held it at 3200 K for 4.5 ps, cooled it to 1400 K in 9 ps and then to 100 K, and relaxed it. r²SCAN in our DFT code at 500 eV (PAW, Γ point, dipole correction) then relaxed it for up to 12 steps, towards 0.12 eV/Å. Atoms tagged 0 stayed where the potentials put them, and those tagged 2 moved as one body. The undoped stacks' and crystalline oxides' values were calculated beforehand in our DFT code, with the same PAW files. A threshold shift is the vacuum step of a blank, which is the same stack with a layer of HfO₂, less this stack's. The learned potential is poor for open 4f shells, so it melted Y in place of Ho, and only the DFT relaxation tells the two apart. There Ho is trivalent, with its 4f electrons held in the core, so their levels are left out of the gap.", "check_against_measurements": "This method missed its check: for six elements, differences between mean shifts were 0.32 V off, where 0.25 was allowed and predicting no change gives 0.44. That supports a large change's direction, and not its size. The other quantities are unchecked. No measured shift was compared for Ho. No measured shift was compared for Tl.", "limits": "There is no silicon channel, gate metal or fixed charge, and the layer was put at the interface by hand. The potentials have no explicit long-range electrostatics. PET-MAD's energies favour large dipoles more than r²SCAN's do, so it probably exaggerates differences between layers. The slab's free faces can set its gap. The melt's height is fixed by an assumed volume for each oxide, which the added thickness mostly repeats.", "note": "This is one small glass. Its step scatters from glass to glass by 0.6 to 1.2 V, depending on the layer, so only the mean of many is a prediction. A state's shares are as our DFT code divides it among the atoms, and another division would give other shares.", "caution": "Some of these results are doubtful; see the notes after them.", "zero_of_the_shifts": "The blank only adds HfO₂ to HfO₂, which should shift nothing, yet its vacuum step lies 0.26 ± 0.05 V from that of the stack with no layer, for an unknown cause. So the zero of these shifts is unsure by about that much, and those from the blank were mostly more negative than the measured ones.", "threshold_shift_of_all_cells_V": {"mean": -0.807, "standard_error": 0.076, "cells": 126, "mean_from_the_stack_with_no_layer": -0.536}, "r2SCAN": {"vacuum_step_hafnia_less_silica_eV": -0.123, "slab_gap_eV": 3.359, "highest_filled_state_shares": {"O": 0.67, "Si": 0.01, "Hf": 0.04, "Ho": 0.01, "Tl": 0.27}, "lowest_empty_state_shares": {"O": 0.39, "Si": 0.02, "Hf": 0.09, "Ho": 0.09, "Tl": 0.42}, "threshold_shift_V": -0.331, "largest_force_left_eV_per_angstrom": 0.392, "dopants": {"Ho": {"effective_coordination_number": 5.4, "oxygen_bond_angstrom": 2.268, "share_of_its_oxygens_on_Si": 0.42, "share_of_its_oxygens_on_Hf": 0.58}, "Tl": {"effective_coordination_number": 4.25, "oxygen_bond_angstrom": 2.674, "share_of_its_oxygens_on_Si": 0.47, "share_of_its_oxygens_on_Hf": 0.59}}, "Si_O_Si_bridges": 43, "oxygens_on_one_Si": 10, "O_O_bonds": 0}, "structure_from_the_learned_potentials": {"cell_angstrom": [10.5, 10.5, 29.0], "elements": "O O Si Si Si O O O Si O O Si O O Si O Si O Si Si O O O O O Si O Si O O O O Si O Si Si O O Si O O O O Si O O O O O O Si O O Si O O O O O O Si O Si O Si Si O O O Si Si O O O O O O O Hf O O Hf O Hf O Hf Hf O Hf O Hf Hf O O Hf O O O Hf O O O O O O Hf O O Hf O O Hf O O Hf O Hf O Hf O Hf Hf Hf O Hf O Hf O O O Hf O O O O O O O O O Hf O O Hf O Ho O O Tl O Ho Tl O O O O Tl Ho Tl Ho", "tags": "1110001110011001101110100001111000000010001001111010111100111110101110002211112111212211122112112221222112211121111121111221221112121211221111121111111111111111", "positions_angstrom": [[3.884, 9.198, 10.245], [9.762, 0.92, 12.92], [0.915, 6.441, 10.842], [5.177, 0.056, 6.793], [10.236, 8.836, 7.179], [8.065, 0.122, 8.492], [7.323, 7.013, 11.644], [1.679, 10.459, 10.493], [6.313, 3.301, 11.672], [1.141, 4.42, 7.572], [4.697, 5.555, 5.612], [1.32, 3.419, 11.617], [5.636, 0.25, 11.233], [2.021, 5.082, 5.208], [1.091, 3.98, 6.006], [1.82, 7.734, 11.106], [5.314, 0.728, 12.796], [6.965, 6.523, 6.756], [9.122, 10.12, 9.592], [4.875, 4.742, 9.438], [0.988, 6.26, 9.244], [5.476, 10.496, 8.356], [8.142, 6.838, 9.16], [4.266, 1.364, 6.394], [8.49, 2.088, 6.763], [3.159, 6.142, 5.738], [2.283, 10.496, 5.422], [4.776, 0.027, 9.855], [1.454, 5.076, 11.55], [9.516, 0.986, 10.352], [5.211, 6.079, 10.306], [9.384, 10.019, 6.383], [2.674, 8.983, 5.936], [4.204, 9.258, 6.513], [2.622, 1.268, 6.406], [8.585, 3.684, 6.419], [8.774, 4.814, 7.6], [2.877, 6.382, 7.325], [2.229, 1.25, 9.6], [6.706, 0.15, 6.186], [2.934, 7.616, 5.054], [1.292, 8.655, 6.767], [2.615, 9.423, 12.783], [8.154, 0.487, 6.914], [1.854, 2.555, 5.827], [8.54, 9.036, 10.661], [3.252, 4.722, 9.259], [7.764, 2.55, 11.675], [5.576, 3.484, 10.235], [9.471, 7.399, 6.986], [5.602, 6.199, 16.724], [7.084, 4.106, 5.828], [2.078, 4.62, 16.007], [9.293, 1.883, 11.7], [3.998, 0.721, 13.799], [5.436, 2.371, 12.689], [10.009, 3.853, 5.573], [5.543, 4.683, 7.976], [6.276, 10.236, 13.661], [9.871, 6.776, 11.229], [8.495, 7.401, 10.622], [6.212, 4.796, 12.33], [2.523, 9.189, 11.187], [2.164, 1.002, 7.966], [5.838, 6.343, 11.792], [2.068, 5.464, 8.388], [10.202, 3.219, 11.756], [3.817, 1.33, 9.862], [1.607, 2.627, 10.181], [8.352, 6.4, 7.618], [6.032, 5.204, 6.502], [10.206, 9.215, 8.759], [9.384, 3.373, 22.301], [1.878, 10.234, 21.683], [1.886, 1.702, 20.2], [9.538, 7.124, 17.074], [2.147, 10.157, 18.44], [0.144, 8.55, 19.36], [3.321, 8.634, 22.131], [2.317, 7.035, 17.946], [7.816, 5.548, 19.498], [9.853, 9.124, 17.065], [9.963, 8.717, 23.946], [5.62, 3.543, 20.635], [1.909, 1.639, 23.608], [3.09, 1.597, 21.945], [6.483, 9.827, 17.685], [5.107, 5.611, 20.973], [5.849, 3.265, 17.15], [4.138, 3.416, 22.097], [8.696, 1.454, 22.097], [0.574, 0.003, 19.896], [8.058, 9.559, 16.419], [6.82, 4.79, 22.842], [5.885, 0.083, 21.029], [6.927, 1.385, 17.246], [9.775, 7.067, 22.06], [7.222, 7.78, 23.872], [5.946, 6.654, 22.921], [9.914, 0.371, 18.191], [9.889, 10.209, 21.806], [1.514, 3.589, 21.808], [1.99, 8.685, 23.761], [6.885, 2.131, 21.476], [4.515, 4.999, 16.449], [0.635, 6.96, 23.521], [1.732, 6.849, 21.822], [1.935, 3.165, 18.154], [6.385, 6.837, 19.749], [2.443, 5.096, 20.02], [1.901, 5.064, 23.83], [0.678, 3.338, 16.52], [6.963, 3.179, 19.014], [4.913, 9.882, 19.232], [8.346, 1.745, 18.762], [5.772, 7.225, 15.534], [8.729, 5.277, 22.062], [4.684, 9.367, 16.702], [0.725, 3.6, 19.834], [4.998, 7.228, 12.8], [1.119, 6.811, 19.772], [3.032, 5.21, 22.122], [0.521, 3.422, 23.502], [4.511, 3.805, 18.793], [8.391, 8.577, 22.468], [9.905, 1.457, 23.789], [3.49, 8.673, 18.303], [10.211, 5.203, 20.549], [1.471, 1.934, 15.41], [7.388, 10.37, 22.465], [2.972, 5.034, 17.888], [9.925, 5.248, 23.842], [0.367, 9.529, 15.435], [5.406, 8.425, 21.684], [7.46, 7.033, 21.483], [2.962, 8.104, 20.202], [3.951, 6.8, 23.183], [4.317, 0.058, 22.369], [9.726, 3.228, 18.23], [7.147, 8.228, 18.628], [9.039, 5.367, 17.806], [4.646, 1.667, 20.373], [7.381, 0.171, 19.576], [0.697, 10.307, 23.395], [4.222, 2.165, 16.66], [1.256, 0.46, 13.866], [2.16, 2.797, 12.835], [9.772, 1.768, 20.352], [8.526, 9.002, 13.714], [6.959, 5.304, 17.026], [4.732, 8.769, 14.349], [7.737, 5.341, 14.413], [4.932, 6.771, 18.154], [9.599, 4.473, 15.995], [6.092, 3.303, 15.168], [0.607, 5.287, 18.319], [7.976, 1.726, 14.943], [3.784, 2.845, 14.636], [0.678, 6.517, 14.947], [3.411, 1.5, 18.535]]}, "structure_after_r2SCAN": {"cell_angstrom": [10.5, 10.5, 29.0], "elements": "O O Si Si Si O O O Si O O Si O O Si O Si O Si Si O O O O O Si O Si O O O O Si O Si Si O O Si O O O O Si O O O O O O Si O O Si O O O O O O Si O Si O Si Si O O O Si Si O O O O O O O Hf O O Hf O Hf O Hf Hf O Hf O Hf Hf O O Hf O O O Hf O O O O O O Hf O O Hf O O Hf O O Hf O Hf O Hf O Hf Hf Hf O Hf O Hf O O O Hf O O O O O O O O O Hf O O Hf O Ho O O Tl O Ho Tl O O O O Tl Ho Tl Ho", "tags": "1110001110011001101110100001111000000010001001111010111100111110101110002211112111212211122112112221222112211121111121111221221112121211221111121111111111111111", "positions_angstrom": [[3.93, 9.272, 10.201], [9.886, 1.058, 12.804], [0.881, 6.556, 10.758], [5.177, 0.056, 6.793], [10.236, 8.836, 7.179], [8.065, 0.122, 8.492], [7.247, 7.2, 11.582], [1.749, 10.568, 10.575], [6.438, 3.397, 11.63], [1.141, 4.42, 7.572], [4.697, 5.555, 5.612], [1.321, 3.546, 11.437], [5.689, 0.434, 11.147], [2.021, 5.082, 5.208], [1.091, 3.98, 6.006], [1.766, 7.858, 11.03], [5.398, 0.883, 12.716], [6.965, 6.523, 6.756], [9.155, 10.166, 9.569], [4.875, 4.76, 9.435], [0.985, 6.331, 9.171], [5.476, 10.496, 8.356], [8.113, 6.879, 9.141], [4.266, 1.364, 6.394], [8.49, 2.088, 6.763], [3.159, 6.142, 5.738], [2.283, 10.496, 5.422], [4.795, 0.121, 9.83], [1.45, 5.197, 11.446], [9.621, 1.048, 10.247], [5.222, 6.108, 10.26], [9.384, 10.019, 6.383], [2.674, 8.983, 5.936], [4.204, 9.258, 6.513], [2.622, 1.268, 6.406], [8.585, 3.684, 6.419], [8.774, 4.814, 7.6], [2.877, 6.382, 7.325], [2.242, 1.316, 9.579], [6.706, 0.15, 6.186], [2.934, 7.616, 5.054], [1.292, 8.655, 6.767], [2.82, 9.391, 12.739], [8.154, 0.487, 6.914], [1.854, 2.555, 5.827], [8.538, 9.126, 10.637], [3.248, 4.732, 9.263], [7.837, 2.589, 11.504], [5.566, 3.52, 10.257], [9.471, 7.399, 6.986], [6.222, 6.556, 16.297], [7.084, 4.106, 5.828], [2.722, 4.827, 15.432], [9.365, 1.97, 11.573], [3.984, 0.921, 13.527], [5.62, 2.52, 12.739], [10.009, 3.853, 5.573], [5.543, 4.683, 7.976], [6.322, 10.334, 13.519], [9.837, 6.851, 11.156], [8.457, 7.499, 10.585], [6.395, 4.892, 12.252], [2.595, 9.235, 11.157], [2.164, 1.002, 7.966], [5.851, 6.379, 11.743], [2.068, 5.464, 8.388], [10.214, 3.349, 11.608], [3.829, 1.419, 9.809], [1.576, 2.715, 10.023], [8.352, 6.4, 7.618], [6.032, 5.204, 6.502], [10.206, 9.215, 8.759], [9.92, 3.788, 21.752], [2.414, 10.649, 21.134], [2.476, 2.116, 19.661], [10.159, 7.391, 17.27], [2.706, 10.611, 17.94], [0.79, 9.016, 18.933], [3.856, 9.049, 21.582], [2.792, 7.423, 17.35], [7.944, 5.559, 19.415], [10.421, 9.373, 16.831], [10.498, 9.132, 23.397], [6.246, 4.023, 20.067], [2.444, 2.054, 23.059], [3.625, 2.012, 21.396], [6.938, 10.054, 17.123], [5.498, 6.05, 20.535], [6.488, 3.585, 16.533], [4.673, 3.831, 21.548], [9.231, 1.87, 21.548], [1.144, 0.463, 19.423], [8.658, 9.742, 16.061], [7.355, 5.205, 22.293], [6.422, 0.497, 20.48], [7.38, 1.532, 16.736], [10.31, 7.482, 21.511], [7.757, 8.195, 23.324], [6.482, 7.069, 22.372], [10.477, 0.716, 17.696], [10.425, 10.624, 21.257], [2.049, 4.004, 21.259], [2.525, 9.1, 23.212], [7.478, 2.543, 20.823], [5.219, 5.317, 15.869], [1.171, 7.375, 22.972], [2.268, 7.264, 21.274], [2.582, 3.469, 17.646], [6.76, 7.167, 19.324], [2.969, 5.518, 19.47], [2.437, 5.48, 23.282], [1.166, 3.767, 16.149], [7.548, 3.445, 18.307], [5.443, 10.284, 18.668], [8.863, 1.964, 18.233], [6.399, 7.65, 15.164], [9.264, 5.692, 21.513], [5.079, 9.646, 16.208], [1.355, 3.949, 19.29], [4.9, 7.136, 12.742], [1.596, 7.156, 19.128], [3.568, 5.625, 21.573], [1.056, 3.837, 22.953], [5.11, 4.222, 18.278], [8.927, 8.992, 21.919], [10.44, 1.872, 23.24], [3.93, 9.074, 17.817], [10.562, 5.632, 19.723], [1.896, 2.197, 15.131], [7.924, 10.785, 21.916], [3.598, 5.385, 17.362], [10.461, 5.663, 23.293], [0.982, 9.649, 15.198], [5.941, 8.84, 21.135], [7.998, 7.486, 20.915], [3.533, 8.464, 19.671], [4.486, 7.216, 22.634], [4.852, 0.473, 21.82], [10.288, 3.546, 17.816], [7.545, 8.466, 18.136], [9.518, 5.575, 17.636], [5.225, 2.08, 19.828], [7.973, 0.409, 19.083], [1.232, 10.722, 22.846], [4.82, 2.549, 16.058], [1.611, 0.615, 13.667], [2.22, 2.91, 12.585], [10.328, 2.146, 19.829], [8.678, 9.128, 13.624], [7.572, 5.763, 16.76], [4.873, 8.847, 14.096], [8.491, 5.591, 13.963], [5.34, 7.047, 17.654], [10.143, 4.993, 15.708], [7.402, 3.651, 14.841], [1.333, 5.463, 17.696], [9.162, 2.102, 14.971], [3.794, 3.151, 14.259], [1.28, 6.938, 14.592], [4.054, 1.873, 17.99]]}, "notes_on_the_results": {"known_limit": "Where our DFT code holds a lanthanide's 4f shell in the core, it uses pslibrary's PAW files with an added f projector. That projector was set by agreement with VASP, so a repeat in VASP isn't wholly independent. "}, "run_times": ["melt and quench of 2 cells with the learned potential PET-MAD, 64 runs (160 atoms): 2,707 to 10,926 s each on 4 vCPUs (AMD EPYC, Intel Xeon).", "r²SCAN relaxation in our DFT code, 126 runs (160 atoms): 123 to 1,698 s each on 16 vCPUs (AMD EPYC, Intel Xeon).", "HSE06 single point in our DFT code, 4 runs (160 atoms): 469 to 783 s each on 16 vCPUs (AMD EPYC, Intel Xeon)."]}